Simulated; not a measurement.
{"material": "amorphous SiO₂/largely crystalline HfO₂ with an oxide layer of 75% U and 25% Al", "family": "dipole layers between amorphous silica and largely crystalline hafnia", "design": {"dopant": "U", "codopant": "Al", "share": 25}, "added_cations_1e14_per_cm2": {"Al": 1.81, "U": 5.44}, "method": "Learned potentials made this structure. NEP89 quenched the two films, and PET-MAD relaxed them, and then, with every mass set to 25 u, melted the middle of the stack at 5000 K, held it at 3200 K for 4.5 ps, cooled it to 1400 K in 9 ps and then to 100 K, and relaxed it. r²SCAN at 500 eV (PAW, Γ point, dipole correction) then relaxed it for up to 12 steps, towards 0.12 eV/Å. Atoms tagged 0 stayed where the potentials put them, and those tagged 2 moved as one body. The undoped stacks' and crystalline oxides' values were calculated beforehand in the DFT code, with the same PAW files. A threshold shift is the vacuum step of a blank, which is the same stack with a layer of HfO₂, less this stack's.", "check_against_measurements": "This method missed its check: for six elements, differences between mean shifts were 0.32 V off, where 0.25 was allowed and predicting no change gives 0.44. That supports a large change's direction, and not its size. The other quantities are unchecked. Measured with Al alone, in other stacks: +40 mV for each 10¹⁴/cm² (Suarez-Segovia et al., IEEE Electron Device Letters), and +0.12 V for 0.56 nm of its oxide (Zheng et al., IEEE Transactions on Electron Devices, 2022). No measured shift was compared for U.", "limits": "There is no silicon channel, gate metal or fixed charge, and the layer was put at the interface by hand. The potentials have no explicit long-range electrostatics. PET-MAD's energies favour large dipoles more than r²SCAN's do, so it probably exaggerates differences between layers. The slab's free faces can set its gap. The melt's height is fixed by an assumed volume for each oxide, which the added thickness mostly repeats.", "note": "This is one small glass. Its step scatters from glass to glass by 0.6 to 1.2 V, depending on the layer, so only the mean of many is a prediction. A state's shares are as the DFT code divides it among the atoms, and another division would give other shares.", "zero_of_the_shifts": "The blank only adds HfO₂ to HfO₂, which should shift nothing, yet its vacuum step lies 0.26 ± 0.05 V from that of the stack with no layer, for an unknown cause. So the zero of these shifts is unsure by about that much, and those from the blank were mostly more negative than the measured ones. This layer's mean shift is negative from the blank and positive from the stack with no layer, so the calculation doesn't show which way it moves a threshold.", "threshold_shift_of_all_cells_V": {"mean": -0.113, "standard_error": 0.063, "cells": 118, "mean_from_the_stack_with_no_layer": 0.161}, "r2SCAN": {"vacuum_step_hafnia_less_silica_eV": -1.937, "slab_gap_eV": 1.591, "highest_filled_state_shares": {"O": 0.95, "Si": 0.03, "Hf": 0.0, "Al": 0.01, "U": 0.01}, "lowest_empty_state_shares": {"O": 0.14, "Si": 0.0, "Hf": 0.01, "Al": 0.0, "U": 0.85}, "threshold_shift_V": 0.319, "largest_force_left_eV_per_angstrom": 0.09, "dopants": {"Al": {"effective_coordination_number": 4.32, "oxygen_bond_angstrom": 1.796, "share_of_its_oxygens_on_Si": 0.78, "share_of_its_oxygens_on_Hf": 0.11}, "U": {"effective_coordination_number": 4.32, "oxygen_bond_angstrom": 2.008, "share_of_its_oxygens_on_Si": 0.32, "share_of_its_oxygens_on_Hf": 0.61}}, "Si_O_Si_bridges": 39, "oxygens_on_one_Si": 18, "O_O_bonds": 0}, "structure_from_the_learned_potentials": {"cell_angstrom": [10.5, 10.5, 30.0], "elements": "O O O O O O Si Si O Si Si O Si Si O O O Si O O O O O Si O Si O O O O O O Si O O Si Si Si O Si O O O O Si O O O Si O O Si Si Si O Si O O O Si O Si O O O Si O O O Si O O O Hf O Hf O O Hf O O O O O Hf Hf O O O O O O Hf O Hf O O O O Hf O O O O O O Hf Hf Hf Hf O O Hf O O O Hf Hf O O O Hf O O O Hf Hf Hf O Hf O O O Hf Hf O O Hf O O O O O Hf O O O O O O O O O Al O O U U O O O O U O O O O O U U U Al O", "tags": "01001011010111000000111110000110010111011001010100001110001000111111111121122112221212221211211211112221111212112222212221212222212112111211211111111111111111111111111111111", "positions_angstrom": [[6.141, 8.973, 7.331], [0.192, 3.19, 12.047], [9.391, 1.949, 9.091], [10.166, 5.298, 6.285], [0.988, 7.658, 9.808], [6.963, 2.756, 8.444], [8.328, 3.195, 9.211], [0.957, 0.614, 15.012], [1.742, 6.793, 5.513], [3.896, 10.159, 10.537], [8.683, 5.002, 6.891], [8.91, 0.281, 11.197], [7.551, 3.897, 12.216], [5.344, 3.974, 14.238], [5.403, 3.307, 6.486], [3.148, 7.397, 7.69], [1.824, 9.548, 8.014], [3.17, 6.574, 6.285], [3.683, 3.306, 8.464], [4.172, 9.455, 9.081], [4.075, 1.29, 10.345], [10.084, 4.152, 14.445], [6.056, 3.777, 12.794], [3.794, 2.895, 10.057], [3.793, 6.451, 10.414], [0.199, 6.823, 6.036], [8.494, 9.266, 6.607], [4.538, 7.1, 5.557], [6.724, 8.22, 5.036], [2.025, 4.456, 13.404], [4.0, 2.054, 16.772], [7.877, 6.436, 6.67], [0.592, 8.653, 8.601], [2.464, 3.239, 10.908], [10.077, 9.801, 9.085], [9.029, 0.404, 9.616], [10.199, 8.478, 14.806], [5.686, 8.997, 12.992], [7.638, 0.006, 8.846], [7.339, 6.769, 11.682], [6.971, 9.904, 13.124], [3.407, 5.007, 6.537], [8.854, 4.558, 8.465], [9.513, 0.561, 18.892], [5.357, 8.448, 5.974], [6.312, 7.374, 12.884], [4.016, 9.436, 6.316], [5.764, 7.413, 16.438], [8.147, 7.855, 5.825], [7.968, 3.675, 6.206], [6.979, 1.038, 6.498], [7.304, 10.127, 7.319], [3.136, 2.393, 15.472], [5.05, 5.533, 9.979], [0.542, 0.918, 16.594], [4.506, 4.257, 7.453], [0.11, 7.644, 7.438], [5.345, 5.358, 8.366], [6.41, 6.196, 10.507], [3.329, 9.028, 7.765], [9.567, 7.525, 5.057], [6.842, 2.643, 6.834], [8.059, 5.451, 12.322], [7.196, 2.468, 20.416], [2.486, 1.071, 14.808], [9.952, 2.869, 13.434], [4.895, 3.994, 10.534], [4.882, 9.487, 11.671], [8.191, 8.018, 11.233], [1.535, 4.107, 11.898], [0.991, 9.536, 14.706], [10.452, 1.472, 14.074], [10.459, 3.649, 24.962], [0.392, 2.864, 17.477], [3.296, 5.339, 21.237], [10.457, 10.34, 23.437], [5.208, 9.221, 23.149], [8.352, 2.898, 13.231], [5.126, 6.579, 20.772], [5.207, 6.499, 22.95], [5.208, 3.97, 23.14], [6.955, 3.65, 24.96], [5.07, 0.547, 19.335], [8.707, 9.225, 23.144], [3.817, 9.349, 19.422], [6.957, 5.088, 23.43], [10.46, 6.456, 24.902], [10.455, 1.206, 24.914], [8.641, 6.078, 20.052], [1.706, 9.22, 23.145], [0.023, 7.924, 21.657], [7.451, 10.376, 21.308], [1.706, 7.747, 24.534], [0.264, 7.634, 19.285], [1.666, 6.856, 20.788], [8.708, 3.974, 23.148], [9.4, 8.916, 16.196], [1.57, 5.373, 19.222], [4.037, 9.741, 17.178], [4.9, 1.773, 20.875], [5.215, 1.248, 22.953], [8.707, 6.502, 22.947], [3.454, 8.896, 24.964], [1.515, 2.412, 19.047], [1.264, 8.644, 17.069], [10.385, 10.43, 21.333], [7.476, 4.412, 19.688], [1.707, 2.5, 24.538], [10.117, 5.802, 18.602], [5.207, 7.749, 24.537], [0.272, 6.959, 14.85], [6.887, 7.714, 21.306], [10.459, 5.086, 23.431], [3.458, 6.453, 24.906], [1.712, 6.497, 22.948], [10.456, 8.897, 24.961], [3.457, 10.334, 23.436], [1.581, 0.969, 20.739], [6.956, 6.456, 24.905], [6.958, 8.898, 24.962], [8.708, 1.254, 22.953], [1.581, 3.88, 20.605], [1.709, 3.967, 23.144], [7.508, 5.909, 15.022], [3.458, 3.647, 24.961], [3.458, 5.086, 23.431], [8.706, 7.752, 24.532], [5.209, 2.502, 24.535], [3.46, 1.205, 24.905], [8.807, 1.268, 20.842], [1.703, 1.247, 22.956], [8.324, 8.589, 18.948], [1.9, 3.349, 16.013], [6.958, 10.34, 23.438], [1.256, 5.244, 15.049], [7.106, 3.776, 17.79], [0.136, 2.455, 21.136], [8.708, 2.502, 24.539], [1.791, 10.083, 19.256], [9.574, 3.85, 18.969], [6.962, 1.207, 24.913], [3.504, 0.088, 21.252], [6.375, 3.439, 15.402], [6.869, 7.403, 18.089], [5.008, 3.084, 19.167], [0.141, 4.873, 16.835], [3.094, 2.558, 21.077], [2.808, 6.445, 15.867], [2.802, 7.365, 13.057], [1.216, 5.567, 11.278], [3.204, 7.658, 18.294], [9.446, 8.752, 13.446], [0.328, 5.266, 21.372], [5.908, 6.906, 14.679], [6.527, 5.049, 21.358], [4.056, 3.013, 14.32], [3.502, 8.131, 16.386], [8.24, 4.401, 15.927], [7.855, 3.421, 10.724], [5.494, 8.231, 19.362], [6.04, 5.83, 19.059], [9.037, 2.758, 16.462], [2.116, 7.455, 11.402], [8.388, 6.112, 17.465], [2.464, 9.572, 11.049], [4.931, 5.497, 14.463], [3.41, 7.904, 20.887], [6.788, 0.79, 16.9], [10.448, 9.574, 17.978], [8.726, 8.026, 21.042], [5.829, 2.024, 17.766], [8.434, 9.467, 12.239], [4.899, 8.553, 14.367]]}, "structure_after_r2SCAN": {"cell_angstrom": [10.5, 10.5, 30.0], "elements": "O O O O O O Si Si O Si Si O Si Si O O O Si O O O O O Si O Si O O O O O O Si O O Si Si Si O Si O O O O Si O O O Si O O Si Si Si O Si O O O Si O Si O O O Si O O O Si O O O Hf O Hf O O Hf O O O O O Hf Hf O O O O O O Hf O Hf O O O O Hf O O O O O O Hf Hf Hf Hf O O Hf O O O Hf Hf O O O Hf O O O Hf Hf Hf O Hf O O O Hf Hf O O Hf O O O O O Hf O O O O O O O O O Al O O U U O O O O U O O O O O U U U Al O", "tags": "01001011010111000000111110000110010111011001010100001110001000111111111121122112221212221211211211112221111212112222212221212222212112111211211111111111111111111111111111111", "positions_angstrom": [[6.141, 8.973, 7.331], [0.345, 3.382, 11.959], [9.391, 1.949, 9.091], [10.166, 5.298, 6.285], [1.052, 7.739, 9.849], [6.963, 2.756, 8.444], [8.342, 3.193, 9.204], [1.311, 0.808, 14.826], [1.742, 6.793, 5.513], [4.013, 10.183, 10.531], [8.683, 5.002, 6.891], [8.987, 0.359, 11.203], [7.829, 4.085, 12.193], [5.694, 4.191, 14.283], [5.403, 3.307, 6.486], [3.148, 7.397, 7.69], [1.824, 9.548, 8.014], [3.17, 6.574, 6.285], [3.683, 3.306, 8.464], [4.172, 9.455, 9.081], [4.242, 1.295, 10.326], [10.469, 4.446, 14.35], [6.352, 4.138, 12.812], [3.931, 2.891, 10.032], [3.971, 6.503, 10.453], [0.199, 6.823, 6.036], [8.494, 9.266, 6.607], [4.538, 7.1, 5.557], [6.724, 8.22, 5.036], [2.337, 4.461, 13.314], [4.426, 2.111, 16.627], [7.877, 6.436, 6.67], [0.592, 8.653, 8.601], [2.605, 3.197, 10.884], [10.077, 9.801, 9.085], [9.039, 0.41, 9.61], [10.537, 8.637, 14.716], [5.839, 9.032, 12.946], [7.638, 0.006, 8.846], [7.532, 6.867, 11.581], [7.083, 9.984, 13.11], [3.407, 5.007, 6.537], [8.854, 4.558, 8.465], [10.406, 1.288, 18.73], [5.357, 8.448, 5.974], [6.524, 7.43, 12.836], [4.016, 9.436, 6.316], [6.371, 7.692, 16.366], [8.147, 7.855, 5.825], [7.968, 3.675, 6.206], [6.979, 1.038, 6.498], [7.304, 10.127, 7.319], [3.519, 2.507, 15.363], [5.189, 5.542, 9.982], [0.988, 1.095, 16.436], [4.506, 4.257, 7.453], [0.11, 7.644, 7.438], [5.345, 5.358, 8.366], [6.566, 6.221, 10.47], [3.329, 9.028, 7.765], [9.567, 7.525, 5.057], [6.842, 2.643, 6.834], [8.4, 5.616, 12.158], [7.847, 2.946, 20.364], [2.851, 1.227, 14.62], [10.233, 3.117, 13.406], [5.018, 4.0, 10.532], [5.025, 9.454, 11.615], [8.326, 8.162, 11.169], [1.764, 4.163, 11.834], [1.205, 9.767, 14.409], [10.77, 1.735, 14.016], [11.282, 4.113, 24.779], [0.87, 2.984, 17.478], [4.109, 5.815, 20.999], [11.28, 10.804, 23.253], [6.03, 9.685, 22.966], [8.621, 3.174, 13.305], [5.918, 7.044, 20.625], [6.03, 6.963, 22.767], [6.031, 4.434, 22.957], [7.778, 4.114, 24.776], [5.871, 0.917, 19.165], [9.53, 9.689, 22.96], [4.56, 9.764, 19.369], [7.78, 5.552, 23.247], [11.283, 6.92, 24.718], [11.278, 1.67, 24.73], [9.371, 6.579, 19.882], [2.529, 9.684, 22.962], [0.869, 8.379, 21.356], [8.285, 10.853, 21.113], [2.529, 8.211, 24.35], [0.967, 8.004, 18.956], [2.55, 7.289, 20.489], [9.531, 4.438, 22.964], [9.959, 9.07, 16.226], [2.305, 5.711, 18.995], [4.687, 9.869, 17.135], [5.724, 2.202, 20.681], [6.038, 1.712, 22.769], [9.53, 6.966, 22.764], [4.277, 9.36, 24.78], [2.262, 2.809, 18.903], [2.01, 9.168, 16.808], [11.135, 10.888, 21.147], [8.172, 4.843, 19.521], [2.53, 2.964, 24.355], [10.849, 6.077, 18.484], [6.03, 8.213, 24.353], [0.66, 7.143, 14.79], [7.716, 8.215, 21.168], [11.282, 5.55, 23.247], [4.281, 6.917, 24.722], [2.535, 6.961, 22.764], [11.278, 9.361, 24.777], [4.28, 10.798, 23.252], [2.344, 1.398, 20.56], [7.779, 6.92, 24.721], [7.78, 9.362, 24.779], [9.531, 1.718, 22.769], [2.417, 4.292, 20.448], [2.532, 4.431, 22.96], [7.921, 6.097, 14.91], [4.281, 4.111, 24.777], [4.281, 5.55, 23.247], [9.529, 8.216, 24.349], [6.032, 2.966, 24.351], [4.283, 1.669, 24.722], [9.596, 1.809, 20.649], [2.526, 1.711, 22.772], [9.136, 9.167, 18.742], [2.31, 3.477, 15.913], [7.78, 10.804, 23.254], [1.725, 5.447, 14.931], [7.743, 4.072, 17.679], [0.957, 2.922, 21.027], [9.531, 2.966, 24.356], [2.507, 10.424, 19.139], [10.159, 4.172, 18.956], [7.785, 1.671, 24.729], [4.288, 0.542, 21.071], [6.752, 3.66, 15.433], [7.62, 7.825, 17.907], [5.623, 3.421, 18.889], [0.666, 5.048, 16.751], [3.924, 3.002, 20.922], [3.146, 6.658, 16.035], [2.854, 7.215, 13.091], [1.454, 5.625, 11.211], [3.711, 7.944, 18.49], [9.512, 8.825, 13.528], [1.164, 5.752, 21.144], [6.309, 7.038, 14.658], [7.327, 5.547, 21.196], [4.455, 3.179, 14.257], [4.034, 8.26, 16.48], [8.742, 4.662, 15.877], [7.953, 3.442, 10.744], [6.244, 8.638, 19.185], [6.784, 6.268, 18.895], [9.539, 3.006, 16.34], [2.302, 7.495, 11.372], [9.015, 6.393, 17.368], [2.598, 9.626, 11.132], [5.238, 5.679, 14.648], [4.256, 8.386, 20.884], [7.24, 1.056, 16.602], [11.076, 9.868, 17.884], [9.539, 8.479, 20.908], [6.34, 2.332, 17.47], [8.563, 9.551, 12.258], [5.089, 8.579, 14.343]]}, "run_times": ["melt and quench of 2 cells with the learned potential PET-MAD, 64 runs (173 atoms): 2,999 to 6,741 s each on 4 vCPUs (AMD EPYC, Intel Xeon).", "r²SCAN relaxation, 126 runs (173 atoms): 633 to 6,068 s each on 16 vCPUs (AMD EPYC, Intel Xeon).", "HSE06 single point, 4 runs (173 atoms): 687 to 966 s each on 16 vCPUs (AMD EPYC, Intel Xeon)."]}